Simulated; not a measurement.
{"formula": "CaSn4Te5", "space_group": "Immm", "property": "Seebeck coefficient against doping and temperature", "of": {"carriers": "holes"}, "method": {"name": "Boltzmann equation at a constant relaxation time, on HSE06's bands with spin–orbit coupling, as our own script fitted them to its levels and r²SCAN's", "program": "The DFT code and BoltzTraP2 26.3.1", "known_error": "In our tests on 16 doped crystals with gaps under 1 eV in r²SCAN, it missed 66 measured coefficients by 20 μV/K in the median, and nine in ten by under 70. Our checks add no k-points between the lines that a note describes, so a value can occasionally be off by several times what they show, above all where many bands cross near an edge, as in a supercell."}, "notes": ["The undoped values hang on the gap, and the coefficient above all on the assumption that electrons and holes have the same relaxation time. At 300 K they hold only for a perfect crystal, since a real one's defects can outnumber so few carriers.", "Each mass is that of one parabolic band with as many holes and the same conductivity or Seebeck coefficient. Those are of the holes alone, and count the undoped crystal's own among them.", "The values without an axis are for grains of all orientations side by side.", "While one sign of carrier conducts, the coefficient depends on how the relaxation time changes with energy, and not on its length. The second set of values has scattering in proportion to the density of states, which in doped crystals missed measurements by more, nearly always falling short, and sometimes had the wrong sign.", "Doping only moves the Fermi level in the static crystal's bands, which is crude at 10²¹ per cm³. Phonon drag and polarons are left out, and whether the crystal can be so doped or so heated isn't calculated.", "The remaining notes are on the crystal's structure and ground state.", "The ground state's two gaps alone don't show whether spin–orbit coupling has inverted the bands.", "With spin–orbit coupling a gap in r²SCAN+rVV10 is usually too narrow, unless the bands are inverted, so it needn't be nearer the real one than the gap without."], "caution": "Some of these results are doubtful; see the notes after them.", "values": {"net_doping_per_cm3": [1e+18, 1e+19, 1e+20, 1e+21], "seebeck_coefficient_microvolt_per_K": {"300 K": [242, 97, 85, null], "600 K": [360, 217, 148, 56], "900 K": [156, 307, 201, 86]}, "seebeck_coefficient_with_scattering_by_density_of_states_microvolt_per_K": {"300 K": [182, 36, -19, null], "600 K": [268, 98, -6, 4], "900 K": [203, 161, 28, 2]}, "seebeck_coefficient_by_axis_microvolt_per_K": {"a": {"300 K": [244, 102, 80, null], "600 K": [373, 223, 136, 42], "900 K": [230, 308, 184, 73]}, "b": {"300 K": [240, 93, 96, null], "600 K": [349, 213, 164, 61], "900 K": [94, 306, 216, 87]}, "c": {"300 K": [244, 98, 74, null], "600 K": [364, 215, 137, 68], "900 K": [195, 307, 198, 110]}}, "conductivity_over_relaxation_time_1e18_per_ohm_m_s": {"300 K": [0.31, 2.5, 17, null], "600 K": [0.25, 2.1, 15, 88], "900 K": [0.59, 1.7, 13, 82]}, "conductivity_over_relaxation_time_by_axis_1e18_per_ohm_m_s": {"a": {"300 K": [0.36, 2.9, 23, null], "600 K": [0.29, 2.6, 19, 83], "900 K": [0.64, 2.1, 16, 79]}, "b": {"300 K": [0.45, 3.5, 19, null], "600 K": [0.35, 2.9, 20, 150], "900 K": [0.9, 2.4, 19, 130]}, "c": {"300 K": [0.14, 1.1, 7.6, null], "600 K": [0.11, 0.93, 6.5, 34], "900 K": [0.24, 0.74, 5.5, 34]}}, "undoped_seebeck_coefficient_microvolt_per_K": {"300 K": 152, "600 K": 81, "900 K": 62}, "undoped_seebeck_coefficient_with_scattering_by_density_of_states_microvolt_per_K": {"300 K": 394, "600 K": 265, "900 K": 182}, "undoped_seebeck_coefficient_by_axis_microvolt_per_K": {"a": {"300 K": 241, "600 K": 190, "900 K": 155}, "b": {"300 K": 83, "600 K": -8, "900 K": -10}, "c": {"300 K": 178, "600 K": 146, "900 K": 110}}, "undoped_conductivity_over_relaxation_time_1e18_per_ohm_m_s": {"300 K": 0.00039, "600 K": 0.066, "900 K": 0.55}, "undoped_conductivity_over_relaxation_time_by_axis_1e18_per_ohm_m_s": {"a": {"300 K": 0.00042, "600 K": 0.069, "900 K": 0.56}, "b": {"300 K": 0.0006, "600 K": 0.1, "900 K": 0.87}, "c": {"300 K": 0.00017, "600 K": 0.027, "900 K": 0.21}}, "undoped_carriers_of_each_sign_per_cm3": {"300 K": 740000000000000.0, "600 K": 1.7e+17, "900 K": 1.9e+18}, "fermi_level_below_the_valence_band_top_eV": {"300 K": [0.0, 0.1, 0.28, null], "600 K": [-0.08, 0.06, 0.24, 0.49], "900 K": [-0.14, -0.02, 0.19, 0.47]}, "conductivity_mass_in_electron_masses": {"300 K": [0.09, 0.11, 0.17, null], "600 K": [0.12, 0.13, 0.18, 0.32], "900 K": [0.16, 0.17, 0.21, 0.34]}, "seebeck_mass_in_electron_masses": {"300 K": [0.14, 0.16, 0.64, null], "600 K": [0.21, 0.26, 0.65, 0.94], "900 K": [0.4, 0.44, 0.7, 1.0]}, "highest_power_factor_over_relaxation_time_1e10_W_per_m_K2_s": {"300 K": 17, "600 K": 45, "900 K": 73}, "doping_at_that_power_factor_per_cm3": {"300 K": 2e+20, "600 K": 3e+20, "900 K": 4e+20}, "seebeck_coefficient_at_that_power_factor_microvolt_per_K": {"300 K": 71, "600 K": 110, "900 K": 134}, "with_a_coefficient_of_at_least_100_microvolt_per_K": {"highest_power_factor_over_relaxation_time_1e10_W_per_m_K2_s": {"300 K": 2.4}, "doping_at_that_power_factor_per_cm3": {"300 K": 5e+18}, "seebeck_coefficient_at_that_power_factor_microvolt_per_K": {"300 K": 126}}, "gap_of_these_bands_eV": 0.4}, "structure": {"cell": {"a": 4.485, "b": 6.333, "c": 22.481}, "sites": [["Ca", "2a", 0, 0, 0], ["Sn", "4i", 0, 0, 0.2009], ["Sn", "4i", 0, 0, 0.3999], ["Te", "2d", 0.5, 0, 0.5], ["Te", "4j", 0.5, 0, 0.1003], ["Te", "4j", 0.5, 0, 0.3005]], "relaxed_in": "r²SCAN+rVV10", "starting_structure": "a calculated one from the Alexandria database"}, "ground_state": {"method": "r²SCAN+rVV10", "program": "dft", "energy_above_hull_meV_per_atom": 19, "magnetic_order": "none"}, "notes_on_the_results": {"notes": ["The bands are r²SCAN's, corrected by a fit to HSE06's own levels at 36 k-points. Near the edges the fit misses a point that is left out of it by about 5 meV, on average.", "The bands have a gap of 0.40 eV.", "Within 0.3 eV of their top, the valence bands have maxima at a point near k = (0, 0.44, 0.01) (2 valleys), at Γ (one valley, 0.22 eV lower) and at the zone-boundary point k = (0.5, 0.5, 0.5) (2 valleys, 0.29 eV lower). Here k is in the reciprocal axes of the conventional cell. Valleys with a barrier of under 15 meV between them count as one. Where two bands cross, the interpolation can make the crossing look like a valley.", "The sums count the calculated bands' states within 1.2 eV of the band edges, with BoltzTraP2's limit on the Fermi function's argument (fd._FD_XMAX) set to 60. For the second set, our script finds the mean squared velocity at each energy in bins of 0.005 meV, on up to eight randomly shifted k-meshes.", "BoltzTraP2 interpolated the bands from 1,913 k-points that symmetry leaves distinct, and misses further points near the edges by about 2 meV. The crystal's lattice planes lie up to 11.2 Å apart, so each k-point near a band edge was put on a line of 16 across the zone, at right angles to those planes. As a check, the sums were repeated with lines of half as many, and with a Fourier series that is smoother from one line to the next, each time with other random shifts. That changes the given tables of Seebeck coefficients and conductivities by 3% or less, with a coefficient's size taken as at least 86 μV/K and at most 500.", "The undoped crystal's own electrons and holes change the coefficient by 10 μV/K or more up to 10¹⁸ per cm³ at 600 K and up to 10¹⁹ at 900 K, and the second set's often at heavier doping and lower temperature too. Those values hang on the gap, and on giving electrons and holes the same relaxation time.", "A null Seebeck coefficient at one doping is where the Fermi level would lie over 0.5 eV beyond the gap, which wasn't calculated.", "The highest power factor is sought among the dopings of 10¹⁷ to 10²¹ per cm³ that give the coefficient the carriers' own sign, and leave the Fermi level within 0.5 eV of the gap. At 300 K its coefficient is under 100 μV/K in size, so the carriers' own conduction of heat would leave a poor thermoelectric.", "The remaining notes are on the crystal's structure and ground state.", "In r²SCAN+rVV10, a gap as narrow as this crystal's is often half the real one, or less."]}, "run_times": {"this_property": ["r²SCAN single point, 2 runs (10 atoms): 8 s (25 k-points) and 14 s (120 k-points) on 4 vCPUs (AMD EPYC).", "r²SCAN single point with band energies (10 atoms, 80 k-points, bands at 92 k-points): 14 s on 16 vCPUs (AMD EPYC).", "r²SCAN single point with band energies, 3 runs (10 atoms, 80 k-points): from 15 s (bands at 17 k-points) to 24 s (bands at 43 k-points) on 4 vCPUs (AMD EPYC), summing to 62 s.", "r²SCAN+SOC single point with band energies, 12 runs (10 atoms, 64 k-points): from 17 s (bands at 4 k-points) to 75 s (bands at 87 k-points) on 16 vCPUs (Intel Xeon), summing to 8.5 min.", "Gaussian-process model of a hybrid's correction to the bands, 3 runs: 2 s each on 4 vCPUs (AMD EPYC), summing to 6 s.", "HSE06+SOC single point with band energies, 3 runs (10 atoms, 15 k-points, light settings): from 39 s (bands at 9 k-points) to 43 s (bands at 12 k-points) on 32 vCPUs (Intel Xeon), summing to 2.0 min.", "r²SCAN+SOC single point with band energies, 14 runs (10 atoms, 64 k-points): from 79 s to 4.2 min (both of those: bands at 98 k-points) on 16 vCPUs (Intel Xeon), summing to 29 min.", "BoltzTraP2, band interpolation and Boltzmann transport, 3 runs (10 atoms, 10 bands): from 25 s to 47 s (both of those: 1,913 irreducible k-points) on 4 vCPUs (AMD EPYC), summing to 1.7 min.", "BoltzTraP2, band interpolation and search for valleys (10 atoms, 10 bands, 551 irreducible k-points): 10 s on 4 vCPUs (AMD EPYC).", "Together these used 11 vCPU-hours."]}}